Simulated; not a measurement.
{"formula": "Ba3MgGe2O8", "space_group": "P-3m1", "property": "effective masses", "method": {"name": "r²SCAN without spin–orbit coupling or phonons, as the bare bands' conductivity masses, averaged over each edge's carriers at 300 K", "program": "The DFT code and BoltzTraP2 26.3.1", "known_error": "We have no test on bands as narrow as its holes', whose masses depend strongly on the functional, and whose real carriers often hop as small polarons, while in our tests the electrons' masses of 12 semiconductors were 8% off HSE06's."}, "notes": ["A carrier's mass is the harmonic mean over directions.", "The distance to the next band is the least at one k-point, among the states within 0.1 eV of the edge.", "The remaining notes are on the crystal's structure and ground state.", "The gap in r²SCAN is typically 20 to 30% too narrow, by our tests."], "values": {"electron_mass_mₑ": 0.41, "electron_masses_by_direction_mₑ": {"in the ab plane": 0.41, "along c": 0.4}, "electron_density_of_states_mass_mₑ": 0.4, "effective_density_of_conduction_states_at_300_K_per_cm3": 6.4e+18, "conduction_bottom_at": "Γ", "distance_to_the_next_conduction_band_eV": 0.92, "hole_mass_mₑ": 5.2, "hole_masses_by_direction_mₑ": {"in the ab plane": 9.1, "along c": 2.8}, "hole_density_of_states_mass_mₑ": 7.5, "effective_density_of_valence_states_at_300_K_per_cm3": 5.1e+20, "valence_top_at": "K", "distance_to_the_next_valence_band_eV": 0.02}, "structure": {"cell": {"a": 5.728, "c": 7.385}, "sites": [["Ba", "1a", 0, 0, 0], ["Ba", "2d", "1/3", "2/3", 0.3395], ["Mg", "1b", 0, 0, 0.5], ["Ge", "2d", "1/3", "2/3", 0.7715], ["O", "2d", "1/3", "2/3", 0.0041], ["O", "6i", 0.1689, 0.8311, 0.6773]], "relaxed_in": "r²SCAN", "starting_structure": "a calculated one from the Alexandria database"}, "ground_state": {"method": "r²SCAN", "program": "dft", "energy_above_hull_meV_per_atom": 8, "magnetic_order": "none"}, "run_times": {"this_property": ["r²SCAN single point with band energies, 2 runs (14 atoms, 48 k-points): 9 s (bands at 18 k-points) and 10 s (bands at 38 k-points) on 4 vCPUs (AMD EPYC).", "r²SCAN single point with band energies, 4 runs (14 atoms, 48 k-points): from 9 s (bands at 181 k-points) to 17 s (bands at 320 k-points) on 16 vCPUs (AMD EPYC), summing to 49 s.", "BoltzTraP2, band interpolation and Boltzmann transport (14 atoms, 10 bands, 427 irreducible k-points): 15 s on 4 vCPUs (AMD EPYC).", "Together these used 15 vCPU-minutes."]}}